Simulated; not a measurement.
{"step": "SiH4* + Cl* → SiH3* + HCl*", "covered_by": "Cl*, 6 in the cell, or 5.9 a nm²", "face": "Ru(0001)", "about": "Part of a network of reactions for the thermal atomic layer deposition of Ru on itself. The slab was cut from the crystal at rev-vdW-DF2's lattice (a = 2.711, c = 4.276 Å), and is 6.4 Å thick, with its lowest 50% of atoms held. In rev-vdW-DF2's tests of this slab with Cl, CO and an adatom, a finer k-mesh than the energies' moved an energy of adsorption by up to 0.01 eV (0.5%), a wider cell (where the site was the same) by 0.01 eV (0.6%), and more held layers by 0.07 eV (3.3%), where the percentages are of those energies' mean size.", "method": "Plane-wave PAW DFT in our DFT code. rev-vdW-DF2 made the structures and vibrations, from starts that learned potentials proposed, and r²SCAN+rVV10, optB88-vdW and RPBE are single points on those structures. optB88-vdW is close kin to rev-vdW-DF2, so their agreement shows little. RPBE has no dispersion, so it binds large fragments too weakly, to the slab and to each other. A star marks what is adsorbed. Energies are electronic, with no zero-point energy unless they say so. PET-MAD ran with D3 dispersion. The slab is Ru64, with its lowest 32 atoms held, in a cell of 1.02 nm² by 25 Å, with a dipole correction. Its k-mesh is 2×2 shifted for structures and 3×3 shifted for energies, which are extrapolated from a Gaussian smearing of 0.2 eV. Each energy had a search for lower electronic states. rev-vdW-DF2's also tested for a magnet, and the other methods have spin only where it found one. In a bond or a structure the slab's atoms are marked (s) and the layer's (l), and z is from the slab's highest atom under the layer alone. Atoms count as bonded within 1.22 times the sum of their covalent radii plus 0.1 Å, and hollows of different stacking aren't told apart. Wavenumbers are with the slab held still, so by the reduced mass the stretch of a bond to one of its atoms is too low, by up to about half where that atom is much the lighter. The layer is held still too, so the stretch of a heavy atom's bond to one of its light atoms can be several times too low. The layer's copies are spectators, and whatever the equation names is added to them. Every structure has that same count, which stay whole on the slab but are arranged anew, and its energy is taken against the layer alone, as its own search arranged it, which needn't be the lowest way. What is added can squeeze the spectators into the rest of a small cell, which can cost more than on a wide face at this coverage. Only a metal atom that is added, bare or in a complex, may bond to spectators, and not if one of its ligands is their like. Any other bond to one counts as another species, and so as another step. Whether such a layer would form, or last at a process's temperature, isn't tested here. Each reactant and product is at its lowest found, in a cell of its own with the whole layer. But SiH4* was sought by landing the free molecule, so a lower form may lie behind a barrier. A path may pass through such a form, and the values still count from the given one.", "the_layer_alone_in_rev-vdW-DF2": {"copies_by_their_bonds": {"Cl to 3 Ru": 4, "Cl to 2 Ru": 2}}, "search": "The learned potential PET-MAD began 36 scans and 80 guesses with the bonds half made, tried tops in 32 further arrangements of the spectators, and refined the lowest. DFT tried 3 of its lowest paths, and a lower one may exist. Moves between sites, of the spectators too, are taken to be faster than the step.", "known_errors": ["Against 15 barriers of small molecules on Ru, Rh, Ir and NiAl, derived from measurements (three are those of functionals that match molecular beams, one of them RPBE), the mean absolute error was 0.41 eV (46% of the mean size) in rev-vdW-DF2, 0.50 (55%) in r²SCAN+rVV10, 0.35 (39%) in optB88-vdW and 0.16 (18%) in RPBE. On average rev-vdW-DF2 put the 7 from the gas 0.56 eV (77%) too low, the 5 splittings on the surface 0.29 eV (31%) too low and the 3 recombinations 0.28 eV (22%) too high. In rev-vdW-DF2, 29 differences between them of over 0.2 eV (0.87 on average) were 58% off, and 86% had the right sign. So rev-vdW-DF2 missed our pass mark (0.2 eV and 25%, with differences under 50% off and 85% right in sign). RPBE met it. Trends between faces are barely tested. No measured case had a halogen, a precursor or a large ligand, or was on Mo or a silicide.", "That check is of clean faces. Among spectators only two values were checked, water's binding among O on Ru and CO's barrier to burning among O on Rh (with 0.44 of a layer, against the measured 0.5), and the mean absolute error was 0.18 eV (20% of the mean size) in rev-vdW-DF2, 0.33 (37%) in r²SCAN+rVV10, 0.18 (21%) in optB88-vdW and 0.27 (30%) in RPBE. These are too few for a pass.", "A lower arrangement may exist. A fragment that is no step's reactant has seldom had such a start.", "Of 161 random states and tops on covered faces, a search twice as long from another seed found one lower by over 0.1 eV for 29 (18%), by 1.12 eV at most, and only a higher one for 25. It found one for 1 of the 2 that had none.", "In 14 random cases with no spin in the narrower cells, VASP's r²SCAN+rVV10 gave the saddles' heights over their two ends within 0.008 eV of this program's on average (1.0% of their mean size), and 0.04 eV at worst."], "outcome": "The top is a saddle that was converged on DFT's forces, with a negative curvature along its mode. DFT relaxations from its two sides gave the structures before and after it. Those could stop at 0.05 eV/Å, so either may be a shelf and no true minimum.", "top_above_the_products_eV": {"covered": {"rev-vdW-DF2": 1.0, "r²SCAN+rVV10": 1.07, "optB88-vdW": 1.03, "RPBE": 1.17, "range": "0.17 eV, 16% of their mean size (0.07 eV without RPBE)"}}, "rates": {"about": "By transition-state theory, at kT/h over the highest in free energy of the top and the two sides, with no tunnelling, diffusion or count of equivalent paths. Where two fragments meet, a constant is per site, and is to be multiplied by both coverages. The adsorbate's atoms vibrate harmonically on a rigid slab, with imaginary modes and those under 50 cm⁻¹ raised to that, which understates the entropy of what is loosely bound. They leave out the layer's own vibrations and the entropy of its arrangements. The reactants apart have no energy here, so no rise to them is counted.", "°C": [200, 300, 400], "backward": {"rev-vdW-DF2_zero_point_change_to_the_top_eV": 0.0, "rev-vdW-DF2_prefactor_over_the_top_at_300_°C_per_s": "8.7e+12", "log10_rate_constant_per_s": {"rev-vdW-DF2": [2.2, 4.1, 5.5], "r²SCAN+rVV10": [1.5, 3.5, 5.0], "optB88-vdW": [1.9, 3.9, 5.2], "RPBE": [0.5, 2.7, 4.2], "range": [1.7, 1.4, 1.3], "range_without_RPBE": [0.7, 0.6, 0.5]}}}, "in_rev-vdW-DF2": {"apart": {"HCl*": "Cl to 1 Ru", "SiH3*": "Si to 3 Ru; H to 1 Ru (×2)"}, "along_the_path": {"before": {"eV_against_the_top_on_the_structures_mesh": -0.76, "parting_Si1–H5_Å": 1.77, "forming_H5–Cl6_Å": 2.62, "bonded": "Si to 3 Ru; H to 1 Ru (×3); Cl to 1 Ru"}, "top": {"eV_against_the_top_on_the_structures_mesh": 0.0, "parting_Si1–H5_Å": 3.31, "forming_H5–Cl6_Å": 1.31, "bonded": "Si to 3 Ru; H to 1 Ru (×2); Cl to 1 Ru"}, "after": {"eV_against_the_top_on_the_structures_mesh": -0.04, "parting_Si1–H5_Å": 4.17, "forming_H5–Cl6_Å": 1.31, "bonded": "Si to 3 Ru; H to 1 Ru (×2); Cl to 1 Ru"}}, "at_the_top": {"bonds_to_the_slab_Å": {"Si1–Ru(s)": [2.34, 2.44, 2.44], "H2–Ru(s)": [1.73], "H3–Ru(s)": [1.74], "Cl6–Ru(s)": [2.63]}, "own_bonds_Å": {"Si1–H2": 1.73, "Si1–H3": 1.71, "Si1–H4": 1.5, "H5–Cl6": 1.31}, "bader_charge_e": 0.26, "bader_charges_e": {"Si1": 1.62, "H2": -0.4, "H3": -0.41, "H4": -0.6, "H5": 0.3, "Cl6": -0.24}, "work_function_eV": {"the_layer_alone": 5.26, "with_it": 5.18}, "wavenumbers_cm-1": "249i 92 117 119 189 216 340 347 460 500 561 568 1044 1089 1586 1614 2125 2619", "to_the_nearest_spectators_Å": ["H3–Cl(l) 2.69", "H5–Cl(l) 2.88", "H2–Cl(l) 3.03"], "structure_Å": "Si1 0.00 0.00 1.80; H2 -1.38 -1.04 1.72; H3 1.28 -1.14 1.73; H4 -0.02 0.08 3.30; H5 -0.13 3.23 2.52; Cl6 1.10 3.67 2.63; Ru(s) -1.36 -0.91 0.00; Ru(s) 1.38 -0.91 0.01; Ru(s) 0.01 1.47 -0.02; Ru(s) 1.34 3.77 0.01; Cl(l) 3.90 -1.20 2.33; Cl(l) -2.64 4.51 1.95; Cl(l) -0.77 -3.98 2.10"}}, "notes": ["Either they attract, or a lower state of one was missed, so no energy or rate is taken from theirs."], "run_times": ["a search for a fragment's layers with the learned potential PET-MAD (77 atoms): 969 s on 16 vCPUs (AMD EPYC).", "anneals by molecular dynamics, and relaxations with a learned potential, and not DFT (70 atoms): 92 s on one shared H100.", "relaxations with a learned potential, and not DFT (70 atoms): 1 s on one shared H100.", "rev-vdW-DF2 relaxation of a slab in our DFT code, 4 runs (70 atoms): 33 to 39 s each on 16 vCPUs (AMD EPYC).", "rev-vdW-DF2 single point on a slab in our DFT code, with a search for lower electronic states, 4 runs (70 to 76 atoms): 27 to 695 s each on 16 vCPUs (AMD EPYC, Intel Xeon).", "a search for a fragment's poses with the learned potential PET-MAD (69 atoms): 114 s on 16 vCPUs (AMD EPYC).", "a search for a fragment's poses among spectators with the learned potential PET-MAD (75 atoms): 630 s on 16 vCPUs (Intel Xeon).", "a search for a step's saddles with the learned potential PET-MAD (76 atoms): 4,267 s on 16 vCPUs (AMD EPYC).", "rev-vdW-DF2 search for a saddle and its ends in our DFT code, with the learned potential PET-MAD choosing the steps (76 atoms): 870 s on 16 vCPUs (AMD EPYC).", "r²SCAN+rVV10 single point on a slab in our DFT code, with a search for lower electronic states, 2 runs (70 to 76 atoms): 141 to 356 s each on 16 vCPUs (AMD EPYC, Intel Xeon).", "optB88-vdW single point on a slab in our DFT code, with a search for lower electronic states, 2 runs (70 to 76 atoms): 41 to 47 s each on 16 vCPUs (AMD EPYC).", "RPBE single point on a slab in our DFT code, with a search for lower electronic states, 2 runs (70 to 76 atoms): 38 to 94 s each on 16 vCPUs (AMD EPYC, Intel Xeon).", "rev-vdW-DF2 force constants of an adsorbate by finite differences in our DFT code (76 atoms): 467 s on 16 vCPUs (AMD EPYC)."]}